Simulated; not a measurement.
{"formula": "CrPdAs", "space_group": "P-62m", "property": "relaxed structure and formation energy", "method": {"name": "r²SCAN", "program": "dft", "known_error": "On magnetic metals in our tests, it missed measured formation enthalpies by 0.08 eV per atom and volumes by 2% on average. Its competing phases and elements may have used any of our builds. Put on one zero, their energies agreed within 0.13 meV per atom in nine of ten, but about one magnetic run in fifty ended in another state."}, "notes": ["A learned potential took the relaxation's first steps, and DFT finished it. No distortion of lower symmetry was looked for, except any that an order of spins or orbitals brings, so the crystal may be unstable against one.", "The hull is built from a list of measured and predicted phases of these elements, in the same method. Most of those were relaxed by a learned potential and then loosely by DFT, which in a few left the potential's cell as it was.", "In our tests the cohesive energies of 22 transition metals missed by 0.4 eV per atom on average, and a compound carries its elements' errors in proportion.", "The states at the Fermi level are averaged over about 0.1 eV.", "A label such as As1 counts that element's sites, in the structure's order.", "r²SCAN puts the magnetic metals Cr, Fe and Co too low in energy beside many of their compounds, so one that has been made can seem unstable, most of all where that element is among its competing phases. In our tests, the formation energies of CoSb, Co₂P, Zr₂Co, HfCo₂, FeGe, FeSi and Cr₃Si lay about 0.1 to 0.2 eV per atom above measured ones, but those of Pt's alloys with Cr or Fe (CrPt₃, FePt, FePt₃ and Fe₃Pt) lay about as far below.", "r²SCAN can give a metal moments that are too large, or that the real one lacks, and can choose the wrong order.", "r²SCAN's large moments on Cr made several metals' volumes over 5% too large in our tests."], "structure": {"cell": {"a": 6.629, "c": 3.684}, "sites": [["Cr", "3f", 0.2707, 0, 0], ["Pd", "3g", 0.6146, 0, 0.5], ["As", "1b", 0, 0, 0.5], ["As", "2c", "1/3", "2/3", 0]], "relaxed_in": "r²SCAN", "before_relaxation": {"source": "a calculated one from the Open Quantum Materials Database", "space_group": "P-62m", "cell": {"a": 6.555, "c": 3.73}, "sites": [["Cr", "3f", 0.2656, 0, 0], ["Pd", "3g", 0.6109, 0, 0.5], ["As", "1b", 0, 0, 0.5], ["As", "2c", "1/3", "2/3", 0]]}}, "values": {"formation_energy_eV_per_atom": -0.293, "energy_above_hull_meV_per_atom": 63, "cohesive_energy_eV_per_atom": 3.78, "band_gap_eV": 0.0, "states_at_fermi_level_per_eV_per_atom": 0.13, "unenhanced_sommerfeld_coefficient_mJ_per_K2_per_mol_of_atoms": 0.3, "density_g_per_cm3": 8.29, "volume_Å3_per_atom": 15.58, "magnetic_order": "ferromagnetic", "kind_of_order_is_decided_in_this_method": true, "net_moment_μB_per_formula_unit": 3.17, "dimensions_of_bonding": 3, "is_polar": false, "nearest_neighbours_Å": {"Cr–As": 2.44, "Pd–As": 2.55}, "neighbours": {"Cr": "4 As (2 at 2.44 and 2 at 2.57 Å), 6 Pd (4 at 2.92 and 2 at 2.93 Å) and 2 Cr at 3.11 Å [CrAs₄ tetrahedron, angles 91 to 116°]", "Pd": "5 As (1 at 2.55 and 4 at 2.76 Å) and 6 Cr (4 at 2.92 and 2 at 2.93 Å)", "As1": "3 Pd at 2.55 Å and 6 Cr at 2.57 Å [AsPd₃Cr₆ tricapped trigonal prism]", "As2": "3 Cr at 2.44 Å and 6 Pd at 2.76 Å"}, "shortest_distances_of_other_pairs_Å": {"Pd–Pd": 3.57}, "lowest_mixture_of_other_formulas": [{"formula": "CrAs", "space_group": "P6_3/mmc", "share_of_atoms": 0.533, "formation_energy_eV_per_atom": -0.404, "structure_is_from": "the Materials Project"}, {"formula": "CrPd5As", "space_group": "P4/mmm", "share_of_atoms": 0.467, "formation_energy_eV_per_atom": -0.302, "structure_is_from": "OQMD"}], "energy_above_that_mixture_meV_per_atom": 63}, "notes_on_the_results": {"notes": ["Through its 4 As, Cr shares edges with 2 Cr and 6 Pd, and corners with 10 Cr (Cr–As–Cr 91 to 139°) and 6 Pd. Through its 5 As, Pd shares edges with 6 Cr and 6 Pd, and corners with 6 Cr and 10 Pd (Pd–As–Pd 120 to 136°).", "The formation energy is relative to antiferromagnetic bcc Cr, fcc Pd (ferromagnetic in r²SCAN, unlike the real metal; the moments lower that metal by about 10 meV per Pd atom) and black As (not its usual form).", "Another structure of this formula, one from the Materials Project in space group P-62m too but with its atoms arranged differently, lies 62 meV per atom below the crystal. That structure has a formation energy of −0.355 eV per atom and 15.7 Å³ per atom, and is listed with 9 atoms in its primitive cell. On its own mesh of k-points, that structure's gap is zero in r²SCAN (a full calculation may find another magnetic order, and a gap that differs by about 1 eV).", "Its electrons could fill whole bands, but these overlap the next by at least 1.59 eV."]}, "run_times": {"relaxation_and_ground_state": ["The learned potential PET-OMat, first guess at the structure, which DFT may not use (9 atoms): 13 s on 4 vCPUs (AMD EPYC).", "r²SCAN single point, 5 runs (9 atoms, spin-polarised): from 22 s (112 k-points) to 89 s (896 k-points) on 4 vCPUs (Intel Xeon), summing to 3.9 min.", "r²SCAN single point, 9 runs (spin-polarised): from 16 s (18 atoms, 6×6×6 k-mesh, light settings) to 58 s (36 atoms, 108 k-points, light settings) on 16 vCPUs (Intel Xeon), summing to 6.4 min.", "r²SCAN relaxation, 3 runs (spin-polarised): from 24 s (9 atoms, 396 k-points, 5 steps) to 1.7 min (18 atoms, 180 k-points, 6 steps) on 16 vCPUs (Intel Xeon), summing to 2.6 min.", "r²SCAN single point with band energies (9 atoms, 896 k-points, bands at 148 k-points, spin-polarised): 50 s on 16 vCPUs (AMD EPYC).", "Together these used 2.9 vCPU-hours."]}}